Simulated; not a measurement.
{"formula": "Ta3Al", "space_group": "Cmcm", "property": "relaxed structure and formation energy", "method": {"name": "r²SCAN", "program": "dft", "known_error": "On alloys and other crystals with few anions or none in our tests, it missed measured formation enthalpies by 0.05 eV per atom and volumes by 1.5% on average. Its competing phases and elements may have used one too. Put on one zero, their energies agreed within 0.13 meV per atom in nine of ten, but about one magnetic run in fifty ended in another state."}, "notes": ["A learned potential took the relaxation's first steps, and DFT finished it. No distortion of lower symmetry was looked for, except any that an order of spins or orbitals brings, so the crystal may be unstable against one.", "The values with spin–orbit coupling rest on a further run, with no atom moved. All the others leave it out.", "The hull is built from a list of measured and predicted phases of these elements, in the same method. Most of those were relaxed by a learned potential and then loosely by DFT, which in a few left the potential's cell as it was.", "In our tests the cohesive energies of 22 transition metals missed by 0.4 eV per atom on average, and a compound carries its elements' errors in proportion.", "The states at the Fermi level are averaged over about 0.1 eV.", "A label such as Ta1 counts that element's sites, in the structure's order.", "The formation energy is relative to bcc Ta and fcc Al."], "structure": {"cell": {"a": 6.216, "b": 9.56, "c": 4.668}, "sites": [["Ta", "4c", 0, 0.1337, 0.25], ["Ta", "8g", 0.2387, 0.3926, 0.25], ["Al", "4c", 0, 0.6579, 0.25]], "relaxed_in": "r²SCAN", "before_relaxation": {"source": "a calculated one from the Alexandria database", "space_group": "Cmcm", "cell": {"a": 6.235, "b": 9.603, "c": 4.692}, "sites": [["Ta", "4c", 0, 0.1338, 0.25], ["Ta", "8g", 0.2384, 0.3932, 0.25], ["Al", "4c", 0, 0.658, 0.25]]}}, "values": {"formation_energy_eV_per_atom": -0.192, "energy_above_hull_meV_per_atom": 38, "cohesive_energy_eV_per_atom": 7.06, "band_gap_eV": 0.0, "states_at_fermi_level_per_eV_per_atom": 0.4, "unenhanced_sommerfeld_coefficient_mJ_per_K2_per_mol_of_atoms": 0.94, "density_g_per_cm3": 13.64, "volume_Å3_per_atom": 17.34, "magnetic_order": "none", "formation_energy_with_spin_orbit_eV_per_atom": -0.199, "band_gap_with_spin_orbit_eV": 0.0, "states_at_fermi_level_with_spin_orbit_per_eV_per_atom": 0.44, "dimensions_of_bonding": 3, "is_polar": false, "nearest_neighbours_Å": {"Ta–Al": 2.77, "Ta–Ta": 2.82}, "neighbours": {"Ta1": "10 Ta (8 at 2.82 to 2.89 and 2 at 3.46 Å) and 4 Al (2 at 3.07 and 2 at 3.12 Å)", "Ta2": "4 Al (1 at 2.77, 2 at 2.81 and 1 at 2.94 Å) and 10 Ta at 2.82 to 3.59 Å", "Al": "12 Ta at 2.77 to 3.12 Å [distorted anticuboctahedron]"}, "shortest_distances_of_other_pairs_Å": {"Al–Al": 3.82}, "lowest_mixture_of_other_formulas": [{"formula": "Ta2Al", "space_group": "P4_2/mnm", "share_of_atoms": 0.6, "formation_energy_eV_per_atom": -0.302, "structure_is_from": "the Materials Project"}, {"formula": "Ta7Al", "space_group": "F4_132", "share_of_atoms": 0.4, "formation_energy_eV_per_atom": -0.124, "structure_is_from": "our own calculations"}], "energy_above_that_mixture_meV_per_atom": 38}, "measured": ["Measured on Ta3Al (phase not stated): band gap 0 eV (metallic, no gap).", "Measured on Ta3Al (phase not stated): formation enthalpy -37.2 kJ/mol (298 K, Knudsen effusion mass spectrometry).", "Measured on Ta3Al (phase not stated): formation enthalpy -37.2 kJ/mol, or -0.0964 eV/atom (298 K, Knudsen effusion mass spectrometry)."], "notes_on_the_results": {"notes": ["Learned potentials relaxed some other structures of this formula and put them higher, and DFT didn't calculate them, so one may still be lower. The nearest is in space group Pm-3n, and is estimated to lie about 10 meV per atom higher.", "The relaxed crystal is itself among the listed phases, one from Alexandria.", "No lower state came from starting with parallel spins."]}, "run_times": {"relaxation_and_ground_state": ["The learned potential PET-MAD, first guess at the structure, which DFT may not use (8 atoms): 10 s on 4 vCPUs (Intel Xeon).", "r²SCAN single point, 3 runs (8 atoms): from 7 s (72 k-points, spin-polarised) to 7 s (240 k-points, spin-polarised, light settings) on 4 vCPUs (Intel Xeon), summing to 21 s.", "r²SCAN single point, 2 runs (8 atoms): 2 s (672 k-points) and 3 s (240 k-points, spin-polarised, light settings) on one H100 GPU.", "r²SCAN relaxation (8 atoms, 256 k-points, 7 steps): 29 s on 4 vCPUs (Intel Xeon Platinum 8259CL).", "r²SCAN single point with band energies (8 atoms, 320 k-points, bands at 272 k-points): 15 s on 4 vCPUs (AMD EPYC 9R45).", "r²SCAN single point with density of states (8 atoms, 126 k-points, 1,008-point k-mesh for the density of states): 23 s on 4 vCPUs (Intel Xeon Platinum 8259CL).", "r²SCAN+SOC single point with density of states (8 atoms, 126 k-points, 1,008-point k-mesh for the density of states): 3 s on one H100 GPU.", "Together these used 6.5 vCPU-minutes and 8 s of an H100."]}}